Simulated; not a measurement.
{"formula": "Ca2MnWO6", "space_group": "R3", "property": "lattice thermal conductivity", "of": {"temperature_K": 600}, "method": {"name": "the phonons' Boltzmann equation with three-phonon, four-phonon and isotope scattering but none by spins, and wave-like tunnelling between branches, on forces from r²SCAN+U", "program": "The DFT code, phono3py 4.13 and FourPhonon 1.3, with our own scripts for the force constants", "known_error": "In our test of r²SCAN near 300 K on 7 crystals with such strongly damped phonons, it was typically a factor of 1.4 from the measured value, and mostly too low. None of those was a metal or a magnet, or held hydrogen."}, "notes": ["The crystal is taken as perfectly ordered, and any mixing of its elements on one kind of site, as in a solid solution, would usually lower the conductivity, and greatly if their masses differ widely.", "The conductivity is a mean over directions, for the perfect lattice as it is at 0 K, whether or not that survives to this temperature.", "The force constants were fitted to the forces in 70 randomly displaced supercells, with Born charges found by perturbation theory with PBEsol+U, on the crystal as relaxed in that, with a U of 3.9 eV on Mn and 6.2 eV on W.", "The strongest bonds set the cubic forces' share, which says little of a loosely held atom.", "The carriers' medians are weighted by the heat that each mode carries, and that of the free path needn't be the product of the other two. These medians follow whichever modes still carry the heat, so more scattering can raise them.", "Branches are counted from the lowest at each wavevector.", "The phonons' mesh has 729 wavevectors, and a listed mode's share of the heat is that of all its equivalent wavevectors together. The modes nearest Γ also stand for the longer waves that the mesh misses, so their shares, and those of the lowest frequencies, depend on the mesh.", "Tunnelling between branches is in the conductivity, and is left out of the shares of the heat and of the medians.", "An element's sites are numbered in the order in which the structure lists them.", "The heat capacity and the diffusivity too are the vibrations' alone.", "Wavevectors q are in the reciprocal axes of the conventional cell.", "The values leave out spin–orbit coupling.", "The remaining notes are on the crystal's structure and ground state.", "In our tests on oxides of divalent Mn or Ni, the gap in r²SCAN with a U was mostly too narrow, by up to 1.8 eV.", "With spin–orbit coupling a gap in r²SCAN+U is usually too narrow, so it needn't be nearer the real one than the gap without.", "r²SCAN+U can choose the wrong magnetic order, or give one to a crystal that really has none."], "caution": "Some of these results are doubtful; see the notes after them.", "structure": {"cell": {"a": 5.558, "c": 13.85}, "sites": [["Ca", "3a", 0, 0, 0], ["Ca", "3a", 0, 0, 0.4999], ["Mn", "3a", 0, 0, 0.2327], ["W", "3a", 0, 0, 0.7256], ["O", "9b", 0.0129, 0.418, 0.4625], ["O", "9b", 0.0888, 0.7211, 0.3035]], "relaxed_in": "r²SCAN+U (U = 1.7 eV on Mn and 3 eV on W)", "starting_structure": "a calculated one from the Materials Project"}, "values": {"conductivity_W_per_m_K": 2.2, "conductivity_by_axis_W_per_m_K": {"a": 2.4, "b": 2.4, "c": 1.9}, "isotopically_pure_conductivity_W_per_m_K": 2.2, "conductivity_in_100_nm_grains_W_per_m_K": 1.9, "conductivity_by_axis_within_one_100_nm_grain_W_per_m_K": {"a": 2.1, "b": 2.1, "c": 1.6}, "frequency_below_which_heat_is_carried_in_100_nm_grains_cm-1": {"50%": 65, "90%": 208}, "percent_of_heat_by_the_lowest_three_branches_in_100_nm_grains": 77, "lattice_thermal_diffusivity_mm2_per_s": 0.71, "isochoric_heat_capacity_MJ_per_m3_K": 3.13, "heat_carriers": {"median_free_path_nm": 12, "median_speed_km_per_s": 3.0, "median_lifetime_ps": 3.8, "percent_of_heat_capacity_that_carries_half_the_heat": 0.51}, "frequency_below_which_heat_is_carried_cm-1": {"50%": 61, "90%": 191}, "percent_of_heat_by_frequency_cm-1": {"0 to 50": 34, "50 to 100": 45, "100 to 150": 7, "150 to 200": 5, "200 to 250": 2, "250 to 300": 1, "300 to 350": 1, "over 350": 4}, "percent_of_heat_by_branch": {"1": 20, "2": 30, "3": 30, "4": 2, "5": 2, "6": 2, "7 to 30": 13}, "modes_that_carry_the_most_heat": [{"branch": 3, "at": "q = (1/9, 0, 0)", "equivalent_wavevectors": 6, "frequency_cm-1": 51, "speed_km_per_s": 6.3, "lifetime_ps": 7.9, "percent_of_heat": 9.9}, {"branch": 2, "at": "q = (1/9, 0, 0)", "equivalent_wavevectors": 6, "frequency_cm-1": 26, "speed_km_per_s": 3.3, "lifetime_ps": 15, "percent_of_heat": 5.2}, {"branch": 3, "at": "q = (0, 0, 1/3)", "equivalent_wavevectors": 2, "frequency_cm-1": 44, "speed_km_per_s": 5.2, "lifetime_ps": 13, "percent_of_heat": 4.4}, {"branch": 1, "at": "q = (1/9, 0, 0)", "equivalent_wavevectors": 6, "frequency_cm-1": 23, "speed_km_per_s": 3.1, "lifetime_ps": 14, "percent_of_heat": 4.1}, {"branch": 3, "at": "q = (1/9, 0, 1/3)", "equivalent_wavevectors": 6, "frequency_cm-1": 65, "speed_km_per_s": 5.4, "lifetime_ps": 4.0, "percent_of_heat": 3.3}, {"branch": 3, "at": "q = (0, 1/9, 1/3)", "equivalent_wavevectors": 6, "frequency_cm-1": 64, "speed_km_per_s": 5.4, "lifetime_ps": 3.8, "percent_of_heat": 3.2}, {"branch": 2, "at": "q = (0, 1/9, 1/3)", "equivalent_wavevectors": 6, "frequency_cm-1": 37, "speed_km_per_s": 3.2, "lifetime_ps": 11, "percent_of_heat": 3.1}, {"branch": 2, "at": "q = (1/9, 0, 1/3)", "equivalent_wavevectors": 6, "frequency_cm-1": 36, "speed_km_per_s": 3.0, "lifetime_ps": 11, "percent_of_heat": 2.8}], "heat_capacity_weighted_anharmonic_linewidth_percent_of_frequency": 7.3, "cubic_forces_at_classical_thermal_displacements_percent_of_harmonic": 23, "four_phonon_percent_of_heat_carrying_phonons_scattering": 10, "tunnelling_percent_of_conductivity": 31}, "ground_state": {"method": "r²SCAN+U", "program": "dft", "energy_above_hull_meV_per_atom": 25, "magnetic_order": "antiferromagnetic"}, "notes_on_the_results": {"notes": ["The forces are those of the antiferromagnetic state that was calculated, at 0 K. Its spins then have less symmetry than the crystal, so the fit averages the force constants over their domains, and misses the harmonic forces by 0.6%. Heat that the spins carry is left out, and so is their scattering of phonons. That scattering would lower the lattice's part, above all where the spins are disordered. In our test at 300 K, MnF₂, MnO and MnTe, and NiO and Fe₂O₃ with a U, came out at 0.7 to 1.4 times their measured conductivities, but Cr₂O₃ at 3.4 times.", "The conductivity would be 8% higher without four-phonon scattering, and unchanged in the relaxation-time approximation.", "Our own correction for the longest sound waves, which phono3py's mesh samples poorly, gives 12% of the conductivity.", "The grains' walls are taken to scatter every phonon. The conductivity in grains includes 0.68 W/(m K) of tunnelling, which was calculated again with the walls' scattering added to the modes' widths. The values by axis within one grain include tunnelling.", "Tunnelling isn't calculated again for the mean values without four-phonon scattering and with one isotope of each element, but is held at 0.68 W/(m K).", "By the fitted force constants, the lowest optical mode at Γ is 148 cm⁻¹, moving the atoms mostly along c, with 71% of its kinetic energy on Ca (71% on Ca1) and 13% on W; and the lowest mode of the waves that double the cell, at q = (1/2, 0, 1/2), is 76 cm⁻¹, with 54% of its kinetic energy on W, 26% on O (14% on O2 and 12% on O1) and 19% on Ca (14% on Ca2). A mode can be low because its atoms are heavy, so these shares needn't show which atom is held most loosely.", "At 600 K its phonons are strongly damped. Heat then also shifts their frequencies, which is left out, and can change the value by a third or more.", "A separate calculation of its harmonic spectrum, by frozen waves, found no imaginary mode at its own wavevectors.", "The remaining notes are on the crystal's structure and ground state.", "The crystal lies 25 meV per atom above another structure of this formula, one from the Materials Project in space group P2_1/c."]}, "run_times": {"this_property": ["Drawing of randomly displaced supercells: 2 s on 4 vCPUs (AMD EPYC).", "r²SCAN+U single point, 74 runs (spin-polarised): from 8 s (60 atoms, 6 k-points) to 1.9 min (100 atoms, 6 k-points) on 16 vCPUs, summing to 39 min.", "PBEsol+U single point (20 atoms, 32 k-points, spin-polarised): 25 s on 4 vCPUs (Intel Xeon).", "PBEsol+U single point (20 atoms, 168 k-points, spin-polarised): 16 s on 16 vCPUs (AMD EPYC).", "PBEsol+U relaxation (20 atoms, 32 k-points, spin-polarised, 6 steps): 28 s on 16 vCPUs (Intel Xeon).", "PBEsol+U single point with band energies, 3 runs (20 atoms, 168 k-points, spin-polarised): from 22 s (bands at 30 k-points) to 37 s (bands at 155 k-points) on 16 vCPUs (AMD EPYC), summing to 87 s.", "PBEsol+U DFPT permittivity and Born charges with their ground state (20 atoms, 75 k-points, further k-points of its own for the field's response, spin-polarised): 2.9 min on 16 vCPUs (Intel Xeon).", "phono3py and FourPhonon, phonon Boltzmann transport with three-phonon scattering and randomly sampled four-phonon processes, after a fit of force constants to given forces (10 atoms, 729 three-phonon q-points): 2.7 min on 16 vCPUs (AMD EPYC).", "Together these used 12 vCPU-hours."]}}